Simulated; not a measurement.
{"formula": "Rb3UO4", "space_group": "Cmmm", "property": "effective masses", "method": {"name": "r²SCAN+U without spin–orbit coupling or phonons, as the bare bands' conductivity masses, averaged over each edge's carriers at 300 K", "program": "The DFT code and BoltzTraP2 26.3.1"}, "notes": ["A carrier's mass is the harmonic mean over directions.", "The distance to the next band is the least at one k-point, among the states within 0.1 eV of the edge.", "The moments are held in their order, which a real crystal may have lost at 300 K. Another order, even of nearly the same energy, can halve or double a heavy mass.", "Values are capped at 50 mₑ. A heavier mass is only rough, and the interpolation's noise can make it far too light.", "These masses can depend strongly on the U, and with the same U two codes differed by a quarter in one of our tests. Real carriers in such a crystal may hop as small polarons, which are left out.", "In reality an actinide's 5f bands are much changed by spin–orbit coupling and by correlation, which are left out, so the figures for any edge that is made of them are only a rough guide.", "The remaining notes are on the crystal's structure and ground state.", "The ground state's moments on uranium are the spins alone, without the orbital moments that spin–orbit coupling brings. The real moments on uranium, and their order, may be quite different, or they may vanish.", "In our tests on UO₂, CeO₂ and CeF₃, the gap in r²SCAN+U was about 1 to 3 eV too narrow (against the measured gaps in Chen and Kaltsoyannis, J. Phys. Chem. C 126, 11426, 2022; Lukens et al., Chemical Science, 2023; and Itoh et al., Journal of Luminescence, 2009).", "With spin–orbit coupling a gap in r²SCAN+U is usually too narrow, so it needn't be nearer the real one than the gap without.", "r²SCAN+U can choose the wrong magnetic order, or give one to a crystal that really has none."], "caution": "Some of these results are doubtful; see the notes after them.", "values": {"electron_mass_mₑ": 0.85, "electron_masses_by_direction_mₑ": {"along c": 0.7, "along a": 0.89, "along b": 1.0}, "electron_density_of_states_mass_mₑ": 0.84, "effective_density_of_conduction_states_at_300_K_per_cm3": 1.9e+19, "distance_to_the_next_conduction_band_of_its_spin_eV": 0.25, "hole_mass_mₑ": "over 50", "hole_masses_by_direction_mₑ": {"along a": "over 50", "along c": "over 50", "along b": "over 50"}, "hole_density_of_states_mass_mₑ": 28, "effective_density_of_valence_states_at_300_K_per_cm3": 3.8e+21, "distance_to_the_next_valence_band_of_its_spin_eV": 1.12}, "structure": {"cell": {"a": 7.614, "b": 11.588, "c": 3.633}, "sites": [["Rb", "2a", 0, 0, 0], ["Rb", "4f", 0.25, 0.25, 0.5], ["U", "2b", 0.5, 0, 0], ["O", "4h", 0.308, 0, 0.5], ["O", "4i", 0, 0.328, 0]], "relaxed_in": "r²SCAN+U (U = 1 eV on uranium)", "starting_structure": "a guess, made by putting other elements into another crystal's structure, and relaxing or resizing it with learned potentials"}, "ground_state": {"method": "r²SCAN+U", "program": "dft", "energy_above_hull_meV_per_atom": 0, "magnetic_order": "antiferromagnetic"}, "notes_on_the_results": {"notes": ["Holes: 140 mₑ along a, 380 along c and 1400 along b, with a harmonic mean of 290. Their density-of-states mass, with all bands and valleys, is 28.4 mₑ. At the edge's own wavevector, the next band of its spin lies 1.17 eV lower. Among the states within 0.1 eV of the edge, that vertical distance falls to about 1.12 eV.", "The magnetic cell is twice as large as the crystal's primitive cell. That folds the bands, so the next band can be the same one, brought from another wavevector."], "on_the_method": {"known_error": "We have no test on magnets or on bands as narrow as its holes', whose masses depend strongly on the functional and the U, and whose real carriers often hop as small polarons."}}, "run_times": {"this_property": ["r²SCAN+U single point with band energies, 5 runs (16 atoms, 128 k-points, spin-polarised): from 23 s (bands at 39 k-points) to 1.8 min (bands at 320 k-points) on 16 vCPUs (Intel Xeon), summing to 4.9 min.", "BoltzTraP2, band interpolation and Boltzmann transport (16 atoms, 8 bands, 234 irreducible k-points): 4 s on 4 vCPUs (AMD EPYC).", "Together these used 79 vCPU-minutes."]}}